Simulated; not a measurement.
{"formula": "NdPdAs", "space_group": "P6_3/mmc", "property": "electric field gradients and quadrupole couplings", "method": {"name": "r²SCAN", "program": "our DFT code", "known_error": "In our tests on 74 crystals, 83 quadrupole couplings of various elements lay typically 10% from the measured ones, and within 25% four times in five, though small ones can be far off."}, "notes": ["The gradients are for atoms at rest. Vzz is the tensor's principal value of largest size. A coupling is the size of eQVzz/h, for the isotope's tabulated quadrupole moment Q (Stone, IAEA, INDC(NDS)-0833, 2021).", "In our tests on five metals of lanthanides with 4f in the core, each relaxed in both codes, our DFT code's and VASP's gradients at atoms other than the lanthanide and Pt differed by up to a quarter, and small ones and their asymmetries by more.", "Any hyperfine field from the 4f moments of Nd is left out.", "The remaining notes are on the crystal's structure and ground state.", "Nd is calculated as trivalent, with its 4f electrons held in the core, so their moment and levels are left out. Its PAW file is pslibrary's, regenerated with an added f projector that was set by agreement with VASP."], "structure": {"cell": {"a": 4.352, "c": 7.854}, "sites": [["Nd", "2a", 0, 0, 0], ["Pd", "2c", "1/3", "2/3", 0.25], ["As", "2d", "1/3", "2/3", 0.75]], "relaxed_in": "r²SCAN", "starting_structure": "a calculated one from the Materials Project"}, "values": {"sites": {"Nd": {"Vzz_1e21_V_per_m2": null}, "Pd": {"Vzz_1e21_V_per_m2": null}, "As": {"Vzz_1e21_V_per_m2": -6.87, "asymmetry": 0.0, "Vzz_axis": "along c", "isotope": "75As", "quadrupole_coupling_size_MHz": 51.6, "highest_NQR_line_MHz": 25.8}}}, "ground_state": {"method": "r²SCAN", "program": "our DFT code", "energy_above_hull_meV_per_atom": 0, "magnetic_order_without_4f_moments": "none"}, "notes_on_the_results": {"notes": ["In 10²¹ V/m², Vzz comes out as −0.44 (asymmetry 0.00) at Nd. That isn't given as a value, since the 4f electrons are frozen as a round shell, which leaves out their own gradient.", "In 10²¹ V/m², Vzz comes out as +15.6 (asymmetry 0.00) at Pd. That isn't given as a value, since it's what is left of large parts that cancel, on which our codes have disagreed.", "By Löwdin's projections, As's p orbital along the axis of Vzz holds 1.41 electrons, and the two across it 1.28 each on average. These counts move charge from anions to cations, so they compare only between sites with like neighbours, and to about 0.03 electron. In our tests an imbalance of under 0.2 electron followed the gradient poorly.", "The remaining notes are on the crystal's structure and ground state.", "The crystal's relaxation began in space group P6_3mc with 6 atoms in the primitive cell, and ended within 0.03 Å of the higher symmetry of space group P6_3/mmc."]}, "run_times": {"this_property": ["Our DFT code, r²SCAN single point with electric field gradients (6 atoms, 3,971 k-points): 18 s on 16 vCPUs (AMD EPYC).", "Our DFT code, r²SCAN single point with electric field gradients (6 atoms, 1,800 k-points): 34 s on 4 vCPUs (AMD EPYC).", "Our DFT code, r²SCAN single point (6 atoms, 1,008 k-points): 30 s on 4 vCPUs (AMD EPYC).", "Together these used 9.1 vCPU-minutes."]}}